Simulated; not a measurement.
{"molecule": "SiF3(acac)", "what": "The cross section and rate for the ionisation of (acetylacetonato)trifluorosilane by electrons, with its polarisability, in the gas", "formula": "C5H7F3O2Si", "ligands": {"acac": "acetylacetonato"}, "about": "Each species is calculated as one molecule in vacuum, in its lowest form found. Molecules are chosen to fill series, and some have never been made.", "series": ["The ions of Si(acac)X3, in the gas", "The ions of SiF3X, in the gas"], "method": {"structure": "The lowest form found of the neutral, a singlet, from starts that the learned potential OrbMol-v2 proposed. It was relaxed in ωB97X-D3(BJ), in PySCF.", "cross_section": "The binary-encounter-Bethe (BEB) model of Kim and Rudd (Phys. Rev. A 50, 3954), a formula with no fitted constant, on the binding and kinetic energies of Hartree–Fock orbitals from PySCF 2.15.1. Those are in def2-TZVP. The level with the largest share (99%) of the orbital that ωB97X-D3(BJ)'s ion lacks is moved to ωB97M-V's vertical ionisation energy, as is any that lies above that, and the others keep Hartree–Fock's energies, which are often too deep. The rates depend strongly on those levels, so they're rougher than the peak. It's the total over all the ions that a collision gives, but leaves out excitation followed by autoionisation. Orbitals of like energies are listed together. Atoms beyond Ne have that basis uncontracted, and SBKJC core potentials, after Huo and Kim (Chem. Phys. Lett. 319, 576). Ionisation from those cores is left out.", "on_G₀W₀'s_levels": "The same sum, on ωB97X-D3(BJ)'s orbitals in that basis, with their binding energies from PySCF's G₀W₀ (density-fitted, by analytic continuation), and with no level moved. Each estimates a band of the photoelectron spectrum, without spin–orbit coupling, though beyond about 20 eV a real band often breaks up into satellites. Levels that DFT puts deeper than 40 eV only keep DFT's energies, and are marked so. A level's make-up is Löwdin's, in the free atoms' orbitals.", "dipole_and_polarisability": "ωB97M-V without its VV10 term, in PySCF, with all electrons in x2c-TZVPPall and diffuse functions. The polarisability is the electronic part alone, from the dipole in small static fields."}, "checks_against_measurements": ["On 13 measured peak cross sections of main-group molecules (etchants, CO2 and halides of Si, Ga, Ge and Sn), BEB on Hartree–Fock's levels is off by a mean of 1.54 Å² (20.6%), and it misses the limits that were set beforehand (20% in values, 50% in their differences, and 85% of those with the right sign). Its mean signed error is -9.8%, and its largest is 3.71 Å². Its differences between related molecules are 38% off, and 10 of the 11 that are clearly not zero have the right sign. On those 13, BEB on G₀W₀'s levels is off by 22.7%, and misses the limits too. On 7 more (alcohols, oxides of nitrogen and C2H2), which are too few to judge, the two are off by 12.5% and 20.6%, or 16.1% and 19.5% with a rough value for SiMe4.", "The rates, and the cross sections away from the peak, aren't checked.", "On 240 measured photoelectron bands up to 20 eV, of 50 small closed-shell molecules with no metal (matched in order), G₀W₀ is off by a mean of 0.24 eV (1.6%) and at most 1.0 eV, which passes the limit of 3% that was set beforehand. On 58 measured first bands of closed shells, many with heavy atoms, G₀W₀ is off by a mean of 0.15 eV (1.3%) and at most 0.5 eV, which passes the limit of 3% that was set beforehand. Radicals' aren't checked.", "On 16 measured polarisabilities (of hydrides, halides, three metallocenes and OsO4), ωB97M-V is off by a mean of 0.31 Å³ (3.6%), which passes the limit of 6% that was set beforehand, as do its trends. It had no case like this one, so this counts as unchecked."], "vertical_ionisation_energy_eV": {"ωB97M-V": 10.02, "PBE0-D3(BJ)": 9.94, "r²SCAN-D4": 9.79, "B2GP-PLYP-D3(BJ)": 10.1}, "Hartree–Fock_orbitals_[binding_eV,kinetic_eV,electrons]": [[10.7, 37.9, 2, "moved to the ionisation energy"], [13.1, 60.2, 2], [14.9, 52.1, 2], [15.1, 58.0, 2], [15.5, 51.8, 2], [15.7, 41.0, 2], [15.9, 74.0, 4], [16.1, 55.1, 2], [16.5, 45.2, 2], [17.1, 43.8, 2], [17.1, 70.9, 4], [17.4, 64.2, 2], [17.8, 55.7, 2], [17.9, 64.3, 4], [18.4, 60.6, 2], [19.3, 71.2, 2], [19.6, 41.1, 2], [20.2, 68.2, 2], [20.7, 49.4, 2], [23.4, 49.9, 4], [27.3, 37.8, 2], [28.8, 40.9, 2], [30.4, 45.4, 2], [38.8, 73.3, 2], [39.6, 68.7, 2], [41.6, 104.4, 2], [42.8, 100.3, 4], [307.8, 435.9, 10], [560.6, 794.3, 4], [714.3, 1013.3, 6]], "BEB_cross_section_Å²": {"12 eV": 0.24, "15 eV": 0.682, "20 eV": 2.96, "30 eV": 8.39, "50 eV": 14.2, "70 eV": 16.3, "100 eV": 17.0, "200 eV": 14.8, "500 eV": 9.34, "1000 eV": 5.83}, "its_peak": {"eV": 98, "Å²": 17.0}, "BEB_rate_coefficient_for_Maxwellian_electrons_m³_per_s": {"kT = 2 eV": {"value": 1.4e-16, "with_the_methods'_highest_and_lowest_ionisation_energies": [1.3e-16, 1.6e-16]}, "kT = 3 eV": {"value": 1.4e-15, "with_the_methods'_highest_and_lowest_ionisation_energies": [1.3e-15, 1.5e-15]}, "kT = 5 eV": {"value": 1.2e-14, "with_the_methods'_highest_and_lowest_ionisation_energies": [1.2e-14, 1.2e-14]}, "kT = 10 eV": {"value": 8.1e-14, "with_the_methods'_highest_and_lowest_ionisation_energies": [8.1e-14, 8.2e-14]}}, "on_G₀W₀'s_levels": {"G₀W₀_levels_[binding_eV,kinetic_eV,electrons,make-up]": [[10.2, 44.4, 2, "62% C 2p, 29% O 2p"], [11.5, 63.9, 2, "66% O 2p, 28% C 2p"], [13.5, 85.1, 4, "81% F 2p"], [13.7, 57.7, 2, "42% O 2p, 24% C 2p"], [13.8, 71.4, 2, "41% F 2p, 35% O 2p"], [14.4, 67.0, 2, "55% F 2p"], [14.5, 75.1, 2, "70% F 2p"], [14.7, 39.8, 2, "52% C 2p, 29% H 1s"], [15.0, 61.8, 2, "53% F 2p"], [15.5, 47.4, 2, "36% C 2p, 35% F 2p"], [15.5, 51.7, 2, "42% F 2p, 31% C 2p"], [15.5, 71.8, 4, "68% F 2p"], [16.1, 42.7, 2, "44% C 2p, 20% O 2p"], [16.1, 47.7, 4, "45% C 2p"], [16.8, 62.4, 2, "61% F 2p, 20% C 2p"], [16.9, 45.2, 2, "38% C 2p, 29% O 2p"], [17.7, 40.7, 2, "42% C 2p, 22% O 2p"], [18.1, 65.9, 2, "64% F 2p"], [18.6, 48.7, 2, "44% C 2p, 34% O 2p"], [20.6, 50.4, 2, "24% O 2p, 24% C 2p"], [21.1, 49.8, 2, "42% O 2p"], [23.8, 38.8, 2, "42% C 2s, 32% C 2p"], [25.1, 42.1, 2, "48% C 2s, 22% C 2p"], [26.1, 46.5, 2, "55% C 2s, 20% C 2p"], [32.8, 75.1, 2, "60% O 2s"], [33.6, 70.3, 2, "52% O 2s"], [35.6, 104.0, 2, "86% F 2s"], [36.8, 99.3, 4, "82% F 2s"], [281.6, 435.4, 10, "99% C 1s", "DFT's"], [524.2, 793.7, 4, "100% O 1s", "DFT's"], [672.6, 1012.8, 6, "100% F 1s", "DFT's"]], "BEB_cross_section_Å²": {"12 eV": 0.213, "15 eV": 0.955, "20 eV": 4.39, "30 eV": 10.8, "50 eV": 17.2, "70 eV": 19.4, "100 eV": 19.9, "200 eV": 17.0, "500 eV": 10.6, "1000 eV": 6.61}, "its_peak": {"eV": 93, "Å²": 19.9}, "BEB_rate_coefficient_for_Maxwellian_electrons_m³_per_s": {"kT = 2 eV": 1.7e-16, "kT = 3 eV": 1.9e-15, "kT = 5 eV": 1.6e-14, "kT = 10 eV": 1e-13}, "agreement": "Its first level, at 10.24 eV, is 2% above ωB97M-V's vertical ionisation energy. Its peak is 17% above that on Hartree–Fock's levels, and its rate at kT = 3 eV is 35% above theirs."}, "in_ωB97M-V": {"dipole_moment_D": 7.75, "mean_polarisability_Å³": 13.6}, "atoms_in_ωB97X-D3(BJ)_Å": "Si 0.000 0.000 0.000; F 1.617 -0.036 -0.026; F -0.168 0.542 -1.494; F -0.115 0.969 1.266; C -0.513 -3.953 0.670; C -1.006 -2.557 0.453; O -0.046 -1.687 0.265; C -2.341 -2.226 0.451; C -2.733 -0.881 0.226; C -4.179 -0.482 0.207; O -1.893 0.036 0.031; H -1.337 -4.659 0.830; H 0.081 -4.262 -0.204; H 0.162 -3.962 1.540; H -3.093 -2.996 0.616; H -4.849 -1.332 0.387; H -4.343 0.291 0.974; H -4.408 -0.026 -0.769", "run_times": ["ωB97X-D3(BJ) relaxations of a neutral species, with its vibrations, and its single points in four functionals and with spin–orbit coupling, and its ions at that structure, its Hartree–Fock orbitals and its dipole in small fields, in PySCF (18 atoms): 1,048 s on 8 vCPUs (AMD EPYC).", "ωB97X-D3(BJ) single points of a neutral and its cation, with the neutral's Hartree–Fock orbitals and G0W0 levels, in PySCF (18 atoms): 126 s on 8 vCPUs (AMD EPYC)."]}